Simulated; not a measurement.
{"series": "Capture at the levels of Ta_Hf–Zr_Hf in monoclinic HfO₂", "what_changes": "the charge", "about": "These values are gathered from the members' own records, and the series may have further members that aren't given here. A pair of members is compared in the methods that have both. The methods disagree on it if two put it in opposite orders, each by more than any stated margin, and it's otherwise too close to tell if one is within that margin. Signs are counted likewise. A percentage is null where the mean size is within the margin. Agreement between methods doesn't show that they're right.", "quantities": [{"quantity": "the level above the valence band, in eV", "methods_and_checks": ["DFT, in supercells of 120 to 224 sites, with the screened hybrid HSE06, r²SCAN with 1/ε∞ of exact exchange (DD-r²SCAN), the middle-range hybrid HISS and plain r²SCAN. Each has its own band edges and its own curves, along the line between the two charges' minima. A small v is a vacancy. HSE06's levels passed their lab check, missing 55 measured ones, mostly in Si, Ge and GaN, by 0.13 eV on average (10% of the gap), while HISS's and r²SCAN's failed it. HSE06's differences within a host missed by 0.14 eV, nearly their own mean size, its only three in oxides were about 0.4 eV too shallow, and no gate oxide or silicon nitride was checked."], "members": [{"member": "(+1/0)", "HSE06": 4.57, "DD-r²SCAN": 4.96, "HISS": 5.07, "r²SCAN": 3.84}, {"member": "(0/-1)", "HSE06": 5.17, "DD-r²SCAN": 5.58, "HISS": 5.83, "r²SCAN": 4.31}], "agreement": {"margin": 0.03, "all methods": {"on_each_member's_sign": {"agree": 2, "disagree": 0}, "on_each_pair's_order": {"disagree": 0}}, "DD-r²SCAN against HSE06": {"on_each_member's_sign": {"agree": 2, "disagree": 0}, "on_each_pair's_order": {"disagree": 0}, "mean_difference": 0.4, "mean_absolute_difference_as_percent_of_the_mean_size": 8.2, "mean_absolute_difference_in_changes_between_members_as_percent_of_their_mean_size": 3.3}, "HISS against HSE06": {"on_each_member's_sign": {"agree": 2, "disagree": 0}, "on_each_pair's_order": {"disagree": 0}, "mean_difference": 0.58, "mean_absolute_difference_as_percent_of_the_mean_size": 11.9, "mean_absolute_difference_in_changes_between_members_as_percent_of_their_mean_size": 26.7}, "r²SCAN against HSE06": {"on_each_member's_sign": {"agree": 2, "disagree": 0}, "on_each_pair's_order": {"disagree": 0}, "mean_difference": -0.795, "mean_absolute_difference_as_percent_of_the_mean_size": 16.3, "mean_absolute_difference_in_changes_between_members_as_percent_of_their_mean_size": 21.7}}}, {"quantity": "the mean of the two charges' relaxation energies, in eV", "methods_and_checks": ["DFT, in supercells of 120 to 224 sites, with the screened hybrid HSE06, r²SCAN with 1/ε∞ of exact exchange (DD-r²SCAN), the middle-range hybrid HISS and plain r²SCAN. Each has its own band edges and its own curves, along the line between the two charges' minima. A small v is a vacancy. These missed their lab check: 20 in HSE06, mostly in GaN, were too large by 0.17 eV on average (53% of their mean), as an offset and not a factor, though changes within a host were good to 28%."], "members": [{"member": "(+1/0)", "note": "r²SCAN's rests on an extended curve.", "HSE06": 0.86, "DD-r²SCAN": 0.92, "HISS": 0.96, "r²SCAN": 0.76}, {"member": "(0/-1)", "note": "r²SCAN's rests on an extended curve.", "HSE06": 0.78, "DD-r²SCAN": 0.86, "HISS": 0.9, "r²SCAN": 0.66}], "agreement": {"margin": 0.03, "all methods": {"on_each_member's_sign": {"agree": 2, "disagree": 0}, "on_each_pair's_order": {"disagree": 0}}, "DD-r²SCAN against HSE06": {"on_each_member's_sign": {"agree": 2, "disagree": 0}, "on_each_pair's_order": {"disagree": 0}, "mean_difference": 0.07, "mean_absolute_difference_as_percent_of_the_mean_size": 8.5, "mean_absolute_difference_in_changes_between_members_as_percent_of_their_mean_size": 25.0}, "HISS against HSE06": {"on_each_member's_sign": {"agree": 2, "disagree": 0}, "on_each_pair's_order": {"disagree": 0}, "mean_difference": 0.11, "mean_absolute_difference_as_percent_of_the_mean_size": 13.4, "mean_absolute_difference_in_changes_between_members_as_percent_of_their_mean_size": 25.0}, "r²SCAN against HSE06": {"on_each_member's_sign": {"agree": 2, "disagree": 0}, "on_each_pair's_order": {"disagree": 0}, "mean_difference": -0.11, "mean_absolute_difference_as_percent_of_the_mean_size": 13.4, "mean_absolute_difference_in_changes_between_members_as_percent_of_their_mean_size": 25.0}}}, {"quantity": "the classical barrier to capturing an electron, in eV, where the level is in the gap and the curves give one under 2.5", "methods_and_checks": ["DFT, in supercells of 120 to 224 sites, with the screened hybrid HSE06, r²SCAN with 1/ε∞ of exact exchange (DD-r²SCAN), the middle-range hybrid HISS and plain r²SCAN. Each has its own band edges and its own curves, along the line between the two charges' minima. A small v is a vacancy. These missed their lab check: half of 16 in HSE06 were 0.12 to 2.3 eV where the measured activation energy is under 0.09, so a high one doesn't show that the real capture is slow."], "members": [{"member": "(+1/0)", "note": "HSE06's and r²SCAN's rest on an extended curve.", "HSE06": 0.03, "HISS": 0.09, "r²SCAN": 0.0}, {"member": "(0/-1)", "note": "DD-r²SCAN's rests on an extended curve.", "HSE06": 0.01, "DD-r²SCAN": 0.01, "HISS": 0.01, "r²SCAN": 0.05}]}]}